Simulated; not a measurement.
{"formula": "CaLa2CrO6", "space_group": "P-1", "property": "altermagnetism and spin splitting", "method": {"name": "r²SCAN+U (U = 1 eV on Cr)", "program": "dft", "known_error": "Its classing of a given order agreed with a second analysis for all 137 antiferromagnets in our tests, so it is as sure as the calculated order and structure."}, "notes": ["The remaining notes are on the crystal's structure and ground state.", "r²SCAN+U can choose the wrong magnetic order, or give one to a crystal that really has none.", "With a U, an order of the d orbitals can distort a crystal far more than it really does."], "structure": {"cell": {"a": 5.549, "b": 5.674, "c": 5.761, "alpha": 91.7, "beta": 118.74, "gamma": 118.54}, "sites": [["Ca", "1a", 0, 0, 0], ["La", "2i", 0.4906, 0.2494, 0.7283], ["Cr", "1g", 0, 0.5, 0.5], ["O", "2i", 0.1161, 0.808, 0.3412], ["O", "2i", 0.1283, 0.3397, 0.3283], ["O", "2i", 0.4467, 0.7196, 0.828]], "relaxed_in": "r²SCAN+U (U = 1 eV on Cr)", "starting_structure": "a calculated one from the Alexandria database"}, "values": {"is_altermagnet": false, "largest_spin_moment_within_a_sphere_μB": 1.67}, "ground_state": {"method": "r²SCAN+U", "program": "dft", "energy_above_hull_meV_per_atom": 56, "magnetic_order": "antiferromagnetic"}, "notes_on_the_results": {"notes": ["In the calculated order, spins are parallel out to 5.55 Å, and opposed in all of the Cr–Cr pairs at 5.67 Å and in all at 5.74 Å. The real crystal's pattern can be another.", "It isn't an altermagnet, since a translation takes one spin's atoms to the other's, which makes the two spins' bands the same at every k-point. None of the orders that were searched is one.", "The remaining notes are on the crystal's structure and ground state.", "The crystal's relaxation began in space group R-3 with 10 atoms in the primitive cell, and didn't keep that symmetry.", "In our tests on oxides of tetravalent or pentavalent Cr, so narrow a gap in r²SCAN with a U was typically a quarter of HSE06's. So it may be several times too narrow, though the only one that we could set against measurement was too wide."]}}